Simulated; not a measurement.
{"step": "CO* → C* + O*", "face": "IrSi(011)", "about": "Part of a network of reactions for the thermal atomic layer deposition of IrSi on itself. The slab was cut from the crystal at rev-vdW-DF2's lattice (a = 5.556, b = 3.295, c = 6.265 Å), and is 7.4 Å thick, with its lowest 50% of atoms held and Si outermost. In rev-vdW-DF2 it had the lowest surface energy, by only 1 to 3%, of 38 endings of 9 low-index faces that aren't polar, each in its smallest cell, at chemical potentials midway between those of the film's equilibria with its two neighbouring solids. In rev-vdW-DF2's tests of this slab with Cl, CO and an adatom, a finer k-mesh than the energies' moved an energy of adsorption by up to 0.03 eV (1.6%), and more held layers by 0.07 eV (4.1%), where the percentages are of those energies' mean size.", "method": "Plane-wave PAW DFT in our DFT code. rev-vdW-DF2 made the structures and vibrations, from starts that learned potentials proposed, and r²SCAN+rVV10, optB88-vdW and RPBE are single points on those structures. optB88-vdW is close kin to rev-vdW-DF2, so their agreement shows little, and RPBE has no dispersion, so it binds large fragments too weakly. A star marks what is adsorbed. Each fragment is alone in its cell on a clean face, where a film that grows is crowded and rough. Energies are electronic, with no zero-point energy unless they say so. The slab is Ir48Si48, with its lowest 48 atoms held, in a cell of 1.57 nm² by 22.5 Å, with a dipole correction. Its k-mesh is 2×2 shifted for structures and 2×2 shifted for energies, which are extrapolated from a Gaussian smearing of 0.2 eV. Each energy had a search for lower electronic states. rev-vdW-DF2's also tested for a magnet, and the other methods have spin only where it found one. Wavenumbers are with the slab held still, so by the reduced mass the stretch of a bond to one of its atoms is too low, by up to about half where that atom is much the lighter. Reactants and products are each at their lowest found, and apart, from runs that aren't among those timed here. Free molecules and solids were relaxed in rev-vdW-DF2 too, in cells and meshes of their own, and each method has one cutoff for them and the slab. Atoms count as bonded within 1.22 times the sum of their covalent radii plus 0.1 Å, and hollows of different stacking aren't told apart.", "search": "The learned potential PET-MAD began 18 scans and 40 guesses with the bonds half made, and refined the lowest, which it also tried at 24 other places. Another learned potential climbed from 32 copies of the lowest tops. DFT tried 3 of the lowest paths, and a lower one may exist. Moves between sites and conformers are taken to be faster than the step. One calculator jumped between all these structures, which is the likely cause of any warning on its trajectory's energy.", "known_errors": ["Against 15 barriers of small molecules on Ru, Rh, Ir and NiAl, derived from measurements (three are those of functionals that match molecular beams, one of them RPBE), the mean absolute error was 0.41 eV (46% of the mean size) in rev-vdW-DF2, 0.50 (55%) in r²SCAN+rVV10, 0.35 (39%) in optB88-vdW and 0.16 (18%) in RPBE. On average rev-vdW-DF2 put the 7 from the gas 0.56 eV (77%) too low, the 5 splittings on the surface 0.29 eV (31%) too low and the 3 recombinations 0.28 eV (22%) too high. In rev-vdW-DF2, 29 differences between them of over 0.2 eV (0.87 on average) were 58% off, and 86% had the right sign. So rev-vdW-DF2 missed our pass mark (0.2 eV and 25%, with differences under 50% off and 85% right in sign). RPBE met it. Trends between faces are barely tested. No measured case had a halogen, a precursor or a large ligand, or was on Mo or a silicide.", "A random 162 steps were searched again on PET-MAD alone, about three times as hard and from another seed. In rev-vdW-DF2 its top was over 0.1 eV lower (about 14% of a typical barrier) in 24, and that much higher in 11. Only 10 of the lower ones were converged saddles that lead to the products, and those were at most 0.5 eV lower.", "As a test of the program alone, VASP made r²SCAN+rVV10 single points on the same structures for 1099 steps of smaller fragments without spin. Its barriers differed from our DFT code's by a mean 0.004 eV (0.6% of their mean size), and by at most 0.03."], "outcome": "The top is a saddle that was converged on DFT's forces, with a negative curvature along its mode. DFT relaxations from its two sides gave the structures before and after it. Those could stop at 0.05 eV/Å, so either may be a shelf and no true minimum.", "top_above_the_reactants_eV": {"rev-vdW-DF2": 2.46, "r²SCAN+rVV10": 2.65, "optB88-vdW": 2.35, "RPBE": 2.48, "range": "0.30 eV, 12% of their mean size (0.30 eV without RPBE)"}, "top_above_the_free_molecule_eV": {"rev-vdW-DF2": 0.95, "r²SCAN+rVV10": 1.03, "optB88-vdW": 0.91, "RPBE": 1.4, "range": "0.49 eV, 46% of their mean size (0.12 eV without RPBE)", "signs": "agree"}, "reaction_energy_eV": {"rev-vdW-DF2": 1.82, "r²SCAN+rVV10": 1.65, "optB88-vdW": 1.86, "RPBE": 1.94, "range": "0.29 eV, 16% of their mean size (0.21 eV without RPBE)", "signs": "agree"}, "rates": {"about": "By transition-state theory, at kT/h over the highest in free energy of the top and the two sides, with no tunnelling, diffusion or count of equivalent paths. Where two fragments meet, a constant is per site, and is to be multiplied by both coverages. The adsorbate's atoms vibrate harmonically on a rigid slab, with imaginary modes and those under 50 cm⁻¹ raised to that, which understates the entropy of what is loosely bound.", "°C": [200, 300, 400], "forward": {"rev-vdW-DF2_zero_point_change_to_the_top_eV": -0.07, "rev-vdW-DF2_prefactor_over_the_top_at_300_°C_per_s": "3.1e+12", "log10_rate_constant_per_s": {"rev-vdW-DF2": [-13.0, -8.5, -5.4], "r²SCAN+rVV10": [-15.1, -10.2, -6.8], "optB88-vdW": [-11.9, -7.6, -4.6], "RPBE": [-13.2, -8.7, -5.5], "range": [3.2, 2.6, 2.2], "range_without_RPBE": [3.2, 2.6, 2.2]}}, "backward": {"rev-vdW-DF2_zero_point_change_to_the_top_eV": -0.03, "rev-vdW-DF2_prefactor_over_the_top_at_300_°C_per_s": "8.8e+12", "log10_rate_constant_per_s": {"rev-vdW-DF2": [6.4, 7.6, 8.4], "r²SCAN+rVV10": [2.6, 4.4, 5.7], "optB88-vdW": [8.0, 8.9, 9.5], "RPBE": [7.5, 8.5, 9.2], "range": [5.4, 4.5, 3.8], "range_without_RPBE": [5.4, 4.5, 3.8]}}, "from_the_gas": {"about": "Of an ideal gas that is trapped at every collision, and then either leaves or takes this step, on 15 sites a nm².", "collisions_per_site_and_s_at_10_Pa": [15000.0, 14000.0, 13000.0], "log10_chance_per_collision": {"rev-vdW-DF2": [-13.9, -12.1, -10.7], "r²SCAN+rVV10": [-14.7, -12.7, -11.3], "optB88-vdW": [-13.5, -11.7, -10.4], "RPBE": [-18.7, -16.1, -14.1], "range": [5.2, 4.4, 3.7], "range_without_RPBE": [1.2, 1.0, 0.9]}}}, "in_rev-vdW-DF2": {"apart": {"CO*": "C to 2 Ir", "C*": "C to 2 Ir and 2 Si", "O*": "O to 1 Ir and 1 Si"}, "along_the_path": {"before": {"eV_against_the_top_on_the_structures_mesh": -1.92, "parting_C1–O2_Å": 1.27, "bonded": "C to 2 Ir and 1 Si; O to 1 Si"}, "top": {"eV_against_the_top_on_the_structures_mesh": 0.0, "parting_C1–O2_Å": 2.24, "bonded": "C to 2 Ir; O to 1 Si"}, "after": {"eV_against_the_top_on_the_structures_mesh": -0.26, "parting_C1–O2_Å": 3.26, "bonded": "C to 2 Ir; O to 1 Si"}}, "at_the_top": {"bonds_to_the_slab_Å": {"C1–Ir(s)": [1.87, 1.97], "O2–Si(s)": [1.59]}, "bader_charge_e": -1.45, "bader_charges_e": {"C1": -0.2, "O2": -1.26}, "work_function_eV": {"clean": 4.95, "with_it": 5.45}, "d_band_centre_of_the_bonded_atoms_when_clean_eV": -2.11, "largest_move_of_a_slab_atom_Å": 0.35, "wavenumbers_cm-1": "233i 140 241 444 643 775", "structure_Å": "C1 0.00 0.00 0.85; O2 0.41 -1.99 1.78; Ir(s) 1.17 -0.05 -0.61; Ir(s) -1.37 0.88 -0.26; Si(s) 0.91 -2.44 0.34"}}, "notes": ["No barrier was sought between the gas and its adsorbed state."], "run_times": ["a search for a fragment's poses with the learned potential PET-MAD (98 atoms): 143 s on 16 vCPUs (AMD EPYC).", "a search for a step's saddles with the learned potential PET-MAD (98 atoms): 875 s on 16 vCPUs (AMD EPYC).", "rev-vdW-DF2 search for a saddle and its ends in our DFT code, with the learned potential PET-MAD choosing the steps (98 atoms): 2,910 s on 16 vCPUs (Intel Xeon).", "rev-vdW-DF2 relaxation of a slab in our DFT code (96 atoms): 55 s on 16 vCPUs (AMD EPYC).", "rev-vdW-DF2 single point on a slab in our DFT code, with a search for lower electronic states, 3 runs (96 to 98 atoms): 24 to 320 s each on 16 vCPUs (AMD EPYC).", "r²SCAN+rVV10 single point on a slab in our DFT code, with a search for lower electronic states, 2 runs (96 to 98 atoms): 126 to 127 s each on 16 vCPUs (AMD EPYC).", "optB88-vdW single point on a slab in our DFT code, with a search for lower electronic states, 2 runs (96 to 98 atoms): 24 to 94 s each on 16 vCPUs (AMD EPYC, Intel Xeon).", "RPBE single point on a slab in our DFT code, with a search for lower electronic states, 2 runs (96 to 98 atoms): 22 to 27 s each on 16 vCPUs (AMD EPYC).", "searches for saddles and their ends with a learned potential, and not DFT (98 atoms): 19 s on one shared H100.", "rev-vdW-DF2 force constants of an adsorbate by finite differences in our DFT code (98 atoms): 175 s on 16 vCPUs (AMD EPYC)."]}